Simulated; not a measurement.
{"formula": "Mn2IrPt9", "space_group": "P4/mmm", "property": "Mössbauer parameters", "of": {"nucleus": "193Ir"}, "method": {"name": "r²SCAN", "program": "dft", "known_error": "These runs use the DFT code's usual PAW data, as the ground state did."}, "notes": ["The hyperfine field rests on the calculated magnetic order, leaves out its orbital and dipolar parts, which can be as large, and isn't given as a value. It has hardly been tested at this nucleus, and may be several times off.", "Spin–orbit coupling is left out, which can move the gradients at and beside Ir and Pt. In our tests it moved some heavy elements' by next to nothing, and Bi's in Bi₂Se₃ by over half.", "The gradients are those of the magnetic state, whose order, uneven filling of the orbitals or slight distortion can give a site a gradient or an asymmetry that the structure's symmetry forbids.", "The remaining notes are on the crystal's structure and ground state.", "The magnetic orders were compared without spin–orbit coupling, which is strong on Ir, and can change which is lowest.", "r²SCAN can give a metal moments that are too large, or that the real one lacks, and can choose the wrong order."], "values": {"sites": {"Ir": {"isomer_shift_mm_per_s": -0.75, "quadrupole_splitting_mm_per_s": -0.2, "Vzz_1e21_V_per_m2": -1.27, "asymmetry": 0, "Vzz_axis": "along c", "contact_hyperfine_field_T": null}}}, "structure": {"cell": {"a": 3.91, "c": 11.782}, "sites": [["Mn", "2g", 0, 0, 0.3338], ["Ir", "1a", 0, 0, 0], ["Pt", "1c", 0.5, 0.5, 0], ["Pt", "2e", 0, 0.5, 0.5], ["Pt", "2h", 0.5, 0.5, 0.3346], ["Pt", "4i", 0, 0.5, 0.1677]], "relaxed_in": "r²SCAN", "starting_structure": "a calculated one from the Alexandria database"}, "ground_state": {"method": "r²SCAN", "program": "dft", "energy_above_hull_meV_per_atom": 47, "magnetic_order": "antiferromagnetic"}, "notes_on_the_results": {"notes": ["The parameters are for atoms at rest. Velocities are for the γ ray of 73 keV. The splitting has the sign of eQVzz, for the ground level's tabulated quadrupole moment Q of +751 mb (Stone, IAEA, INDC(NDS)-0833, 2021).", "At Ir, a coarser mesh of k-points changes the quadrupole splitting by 0.05 mm/s.", "At Ir the calculation gives a contact hyperfine field of size 7.8 T.", "By Löwdin's projections in the DFT code, Ir's d orbitals hold 7.92 electrons, and dxy + dx²−y² − (dxz + dyz)/2 − dz² is −0.02, with z along the axis of Vzz. These counts move charge from anions to cations, so they compare only between sites with like neighbours, and to about 0.03 electron. A positive imbalance makes Vzz more positive, but uneven p orbitals, which aren't counted, often outweigh it.", "The isomer shift is against Ir metal, from the density at the nucleus by a straight line that is fitted to the measured shifts of 7 sites. So few sites make the known error itself unsure, and five of them are complex ions, which we calculated in salts of our own choice."]}, "run_times": {"this_property": ["r²SCAN single point with electric field gradients (24 atoms, 512 k-points, spin-polarised): 4.8 min on 16 vCPUs (Intel Xeon).", "r²SCAN single point with electric field gradients on a coarser k-mesh as a check, 3 runs (24 atoms, 324 k-points, spin-polarised): 2.0 to 3.5 min each on 16 vCPUs (Intel Xeon), summing to 7.6 min.", "r²SCAN search for the lowest filling of the orbitals with electric field gradients on a coarser k-mesh as a check (24 atoms, 324 k-points, spin-polarised): 6.1 min on 16 vCPUs (Intel Xeon).", "r²SCAN single point (24 atoms, 392 k-points, spin-polarised): 1.9 min on 16 vCPUs (Intel Xeon).", "Together these used 5.4 vCPU-hours."]}}